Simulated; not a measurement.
{"formula": "Ti6Co7", "space_group": "R-3m", "property": "magnetic ground state among collinear orders", "method": {"name": "r²SCAN", "program": "dft", "known_error": "On metals of V to Ni other than oxides and halides in our tests, it told rightly whether a magnet has a net moment or is an antiferromagnet in 82 of 96, made strong magnets' net moments 14% too large on average, and gave moments to 13 of 22 that have no magnetic order. Its competing phases and elements may have used any of our builds. Put on one zero, their energies agreed within 0.13 meV per atom in nine of ten, but about one magnetic run in fifty ended in another state."}, "notes": ["The moments are spins alone, and a site's is that within a sphere whose radius is about 0.4 of its atom's shortest bond.", "A label such as Ti1 counts that element's sites, in the structure's order.", "Moments that are too large can reverse the polarisation's sign, as they do in iron.", "r²SCAN puts the magnetic metals Cr, Fe and Co too low in energy beside many of their compounds, so one that has been made can seem unstable, most of all where that element is among its competing phases.", "In our tests r²SCAN made most magnetic metals' net moments too large, a few by over half. A weak moment can be several times too large, and even a large one may not be real."], "caution": "Some of these results are doubtful; see the notes after them.", "values": {"magnetic_order": "ferrimagnetic", "kind_of_order_is_decided_in_this_method": true, "net_moment_μB_per_formula_unit": 5.91, "magnetisation_T": 0.4, "site_moments_μB": {"Ti1": -0.16, "Ti2": -0.62, "Ti3": -0.45, "Co1": 1.6, "Co2": 1.39}, "spin_polarisation_at_fermi_level_percent": -10, "list_of_orders": [{"order": "the ground state's order (spins opposed in none of the Co2–Co2 pairs at 2.36 Å, none at 2.40 Å, none of the Co1–Co2 pairs at 2.40 Å, all of the Co2–Ti2 pairs at 2.67 Å and none of the Co2–Co2 pairs at 4.76 Å)", "energy_meV_per_magnetic_atom": 0}, {"order": "spins opposed in none of the Co2–Co2 pairs at 2.36 Å, none at 2.40 Å, none of the Co1–Co2 pairs at 2.40 Å, all of the Co2–Ti2 pairs at 2.67 Å and 1/7 of the Co2–Co2 pairs at 4.76 Å", "energy_meV_per_magnetic_atom": 8.9}, {"order": "spins opposed in none of the Co2–Co2 pairs at 2.36 Å, none at 2.40 Å, half of the Co1–Co2 pairs at 2.40 Å, half of the Co2–Ti2 pairs at 2.67 Å and 1/7 of the Co2–Co2 pairs at 4.76 Å (0.3 μB on Ti)", "energy_meV_per_magnetic_atom": 56}]}, "structure": {"cell": {"a": 4.757, "c": 26.06}, "sites": [["Ti", "6c", 0, 0, 0.1665], ["Ti", "6c", 0, 0, 0.3464], ["Ti", "6c", 0, 0, 0.4504], ["Co", "3a", 0, 0, 0], ["Co", "18h", 0.1679, 0.8321, 0.9247]], "relaxed_in": "r²SCAN", "starting_structure": "a calculated one from the Open Quantum Materials Database"}, "ground_state": {"method": "r²SCAN", "program": "dft", "energy_above_hull_meV_per_atom": 152}, "notes_on_the_results": {"notes": ["By their coarse meshes of k-points, the list's energies can be several meV off.", "The polarisation is averaged over about 0.1 eV, and is negative since it favours the minority spin.", "This is the lowest state found from 52 collinear starts. The list's distances and energies, per Co, are from rougher runs with fewer k-points, on the structure relaxed from parallel spins. Some spins of a parallel start turned over by themselves, so there is no relaxed parallel state to compare with. The list leaves out further states, from +67 up."]}}